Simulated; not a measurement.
{"formula": "Ru2ZrSi", "space_group": "Fm-3m", "property": "Seebeck coefficient against doping and temperature", "of": {"carriers": "holes"}, "method": {"name": "Boltzmann equation at a constant relaxation time, on HSE06's bands with spin–orbit coupling, as our own script fitted them to its levels and r²SCAN's", "program": "The DFT code and BoltzTraP2 26.3.1", "known_error": "In our tests on 16 doped crystals with gaps under 1 eV in r²SCAN, it missed 66 measured coefficients by 20 μV/K in the median, and nine in ten by under 70."}, "notes": ["BoltzTraP2 interpolated the bands from 202 k-points that symmetry leaves distinct, and misses further points near the edges by about 1 meV.", "In an intermetallic compound of a transition metal, HSE06 can make the gap far too wide.", "Each mass is that of one parabolic band with as many holes and the same conductivity or Seebeck coefficient. Those are of the holes alone, and count the undoped crystal's own among them.", "While one sign of carrier conducts, the coefficient depends on how the relaxation time changes with energy, and not on its length. The second set of values has scattering in proportion to the density of states, which in doped crystals missed measurements by more, nearly always falling short, and sometimes had the wrong sign.", "Doping only moves the Fermi level in the static crystal's bands, which is crude at 10²¹ per cm³. Phonon drag and polarons are left out, and whether the crystal can be so doped or so heated isn't calculated.", "The remaining notes are on the crystal's structure and ground state.", "In an intermetallic compound, boride, carbide or silicide of a transition metal, the gap in r²SCAN can be too wide as well as too narrow."], "caution": "Some of these results are doubtful; see the notes after them.", "structure": {"cell": {"a": 6.176}, "sites": [["Ru", "8c", 0.25, 0.25, 0.25], ["Zr", "4a", 0, 0, 0], ["Si", "4b", 0.5, 0.5, 0.5]], "relaxed_in": "r²SCAN", "starting_structure": "a calculated one from the Materials Project"}, "values": {"net_doping_per_cm3": [1e+18, 1e+19, 1e+20, 1e+21], "seebeck_coefficient_microvolt_per_K": {"300 K": [345, 164, 59, null], "600 K": [452, 261, 111, null], "900 K": [423, 322, 154, null]}, "seebeck_coefficient_with_scattering_by_density_of_states_microvolt_per_K": {"300 K": [287, 111, 28, null], "600 K": [381, 192, 58, null], "900 K": [416, 248, 90, null]}, "conductivity_over_relaxation_time_1e18_per_ohm_m_s": {"300 K": [0.14, 1.3, 11, null], "600 K": [0.12, 1.2, 11, null], "900 K": [0.16, 1.1, 11, null]}, "undoped_seebeck_coefficient_microvolt_per_K": {"600 K": 430, "900 K": 297}, "undoped_seebeck_coefficient_with_scattering_by_density_of_states_microvolt_per_K": {"600 K": 713, "900 K": 472}, "undoped_conductivity_over_relaxation_time_1e18_per_ohm_m_s": {"600 K": 0.0029, "900 K": 0.091}, "undoped_carriers_of_each_sign_per_cm3": {"600 K": 1.9e+16, "900 K": 6.4e+17}, "fermi_level_below_the_valence_band_top_eV": {"300 K": [-0.04, 0.04, 0.2, null], "600 K": [-0.14, -0.01, 0.19, null], "900 K": [-0.24, -0.08, 0.16, null]}, "conductivity_mass_in_electron_masses": {"300 K": [0.2, 0.21, 0.25, null], "600 K": [0.23, 0.23, 0.26, null], "900 K": [0.24, 0.25, 0.27, null]}, "seebeck_mass_in_electron_masses": {"300 K": [0.31, 0.32, 0.43, null], "600 K": [0.36, 0.37, 0.44, null], "900 K": [0.4, 0.41, 0.45, null]}, "highest_power_factor_over_relaxation_time_1e10_W_per_m_K2_s": {"300 K": 4.2, "600 K": 13, "900 K": 26}, "doping_at_that_power_factor_per_cm3": {"300 K": 6e+19, "600 K": 1e+20, "900 K": 2e+20}, "seebeck_coefficient_at_that_power_factor_microvolt_per_K": {"300 K": 76, "600 K": 111, "900 K": 116}, "with_a_coefficient_of_at_least_100_microvolt_per_K": {"highest_power_factor_over_relaxation_time_1e10_W_per_m_K2_s": {"300 K": 4.0}, "doping_at_that_power_factor_per_cm3": {"300 K": 3e+19}, "seebeck_coefficient_at_that_power_factor_microvolt_per_K": {"300 K": 101}}, "gap_of_these_bands_eV": 0.89}, "ground_state": {"method": "r²SCAN", "program": "dft", "energy_above_hull_meV_per_atom": 0, "magnetic_order": "none"}, "notes_on_the_results": {"notes": ["The bands are r²SCAN's, corrected by a fit to HSE06's own levels at 58 k-points. Near the edges the fit misses a point that is left out of it by about 5 meV, on average.", "The bands have a gap of 0.89 eV, against a gap of 0.37 eV in r²SCAN with spin–orbit coupling.", "Within 0.3 eV of their top, the valence bands have maxima at Γ (one valley, shared by 2 bands) and at Γ (one valley, 0.12 eV lower).", "The undoped crystal's own electrons and holes change the coefficient by 10 μV/K or more up to 10¹⁸ per cm³ at 900 K, and the second set's often at heavier doping and lower temperature too. Those values hang on the gap, and on giving electrons and holes the same relaxation time.", "The undoped values hang on the gap, and the coefficient above all on the assumption that electrons and holes have the same relaxation time. At 600 K they hold only for a perfect crystal, since a real one's defects can outnumber so few carriers. At 600 K the coefficient can be tens of μV/K off, since the sums count no state over 18 kT from the Fermi level. At 300 K the gap is too wide for the sums to give them.", "A null Seebeck coefficient at one doping is where the Fermi level would lie over 0.5 eV beyond the gap, which wasn't calculated.", "The highest power factor is sought among the dopings of 10¹⁷ to 10²¹ per cm³ that give the coefficient the carriers' own sign, and leave the Fermi level within 0.5 eV of the gap. At 300 K its coefficient is under 100 μV/K in size, so the carriers' own conduction of heat would leave a poor thermoelectric."]}, "run_times": {"this_property": ["r²SCAN+SOC single point with band energies, 7 runs (4 atoms, 7×7×7 k-mesh): from 7 s (bands at 35 k-points) to 11 s (bands at 71 k-points) on 4 vCPUs (AMD EPYC), summing to 61 s.", "Gaussian-process model of a hybrid's correction to the bands, 3 runs: 1 s each on 4 vCPUs, summing to 3 s.", "HSE06+SOC single point with band energies, 2 runs (4 atoms, 5×5×5 k-mesh, light settings): 21 s (bands at 20 k-points) and 23 s (bands at 28 k-points) on 16 vCPUs (AMD EPYC).", "BoltzTraP2, band interpolation and Boltzmann transport (4 atoms, 7 bands, 202 irreducible k-points): 17 s on 4 vCPUs (Intel Xeon).", "BoltzTraP2, band interpolation and search for valleys (4 atoms, 7 bands, 202 irreducible k-points): 23 s on 4 vCPUs (Intel Xeon).", "Together these used 19 vCPU-minutes."]}}